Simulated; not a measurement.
{"formula": "NaAc2TaS6", "space_group": "R-3", "property": "spin–orbit splittings at the band edges", "method": {"name": "r²SCAN with spin–orbit coupling", "program": "dft", "known_error": "In our tests on 11 semiconductors with no atom heavier than tellurium, r²SCAN's split-off energies were typically 5% under the measured ones (in Carrier and Wei, arXiv:cond-mat/0403409), while its gaps are usually too narrow, and its spin splittings have had only one test against measurement (Sakano et al., arXiv:1205.3005)."}, "notes": ["The bands, and so the gap, were made self-consistent with spin–orbit coupling, with no atom moved.", "The crystal has an inversion, which with time reversal keeps every level twofold, so no band's spins are split.", "Coordinates of k are in the reciprocal axes of the conventional cell.", "The remaining notes are on the crystal's structure and ground state.", "The gap in r²SCAN+rVV10 is typically 20 to 30% too narrow, by our tests."], "structure": {"cell": {"a": 7.179, "c": 15.971}, "sites": [["Na", "3a", 0, 0, 0], ["Ac", "6c", 0, 0, 0.2552], ["Ta", "3b", 0, 0, 0.5], ["S", "18f", 0.0278, 0.4243, 0.2527]], "relaxed_in": "r²SCAN+rVV10", "starting_structure": "a calculated one from the Alexandria database"}, "values": {"r²SCAN_gap_without_the_coupling_eV": 1.36, "r²SCAN_gap_with_the_coupling_eV": 1.34, "valence_top_at": "Γ", "conduction_bottom_at": "zone-boundary point k = (0, 0.5, 1)", "valence_spin_splitting_meV": 0, "valence_spin_splitting_coefficient_α_eV_Å": 0, "conduction_spin_splitting_meV": 0, "conduction_spin_splitting_coefficient_α_eV_Å": 0}, "ground_state": {"method": "r²SCAN+rVV10", "program": "dft", "energy_above_hull_meV_per_atom": 47, "magnetic_order": "none"}, "notes_on_the_results": {"notes": ["Without the coupling, neither edge is a threefold level that lies clear of the other bands, so no split-off energy is given.", "The remaining notes are on the crystal's structure and ground state.", "The crystal's relaxation began in space group R3 with 10 atoms in the primitive cell, and ended within 0.03 Å of the higher symmetry of space group R-3."]}, "run_times": {"this_property": ["r²SCAN single point, 2 runs (10 atoms): 9 s (50 k-points) and 24 s (162 k-points) on 4 vCPUs (Intel Xeon).", "r²SCAN single point with band energies, 2 runs (10 atoms, 50 k-points): 10 s (bands at 10 k-points) and 13 s (bands at 40 k-points) on 4 vCPUs (Intel Xeon).", "r²SCAN+SOC single point with band energies (10 atoms, 50 k-points, with a search for the band edges over many further k-points): 2.7 min on 16 vCPUs (Intel Xeon).", "Together these used 47 vCPU-minutes."]}}